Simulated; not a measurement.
{"formula": "Sr2MgIr4Sb3", "space_group": "P-4m2", "property": "Bader charges", "method": {"name": "r²SCAN, with Bader's analysis of the density", "program": "our DFT code", "known_error": "In our tests on over 100 crystals, our DFT code's and VASP's mean charges of an element differed by 0.01 e in the median, and by about 0.3 e at most, in perchlorates, where our DFT code's match a calculation with all the electrons."}, "notes": ["Sites are numbered by element in the order of the structure's list, and are given only where an element's atoms differ by 0.05 e or more.", "A Bader charge is not an oxidation state: in a salt it's usually smaller, and in an alloy it also counts how the atoms share the space.", "Our own script averages the atoms' charges, and gives any maximum of the density on a bond between two like atoms of a non-metal or metalloid to those atoms.", "Electrons between the atoms, as in an electride, count as an atom's unless the density has a maximum there.", "The values leave out spin–orbit coupling."], "values": {"mean_charges_e": {"Sr": 1.41, "Mg": 1.56, "Ir": -1.28, "Sb": 0.24}, "charges_of_unlike_sites_e": {"Ir1": -0.81, "Ir2": -0.83, "Ir3": -1.73, "Sb1": 0.06, "Sb2": 0.33}, "mean_basin_volumes_Å3": {"Sr": 18.0, "Mg": 6.0, "Ir": 26.6, "Sb": 22.0}}, "structure": {"cell": {"a": 4.38, "c": 11.166}, "sites": [["Sr", "2g", 0, 0.5, 0.2477], ["Mg", "1a", 0, 0, 0], ["Ir", "1c", 0.5, 0.5, 0.5], ["Ir", "1d", 0, 0, 0.5], ["Ir", "2g", 0, 0.5, 0.8658], ["Sb", "1b", 0.5, 0.5, 0], ["Sb", "2g", 0, 0.5, 0.633]], "relaxed_in": "r²SCAN", "starting_structure": "a calculated one from the Alexandria database"}, "ground_state": {"method": "r²SCAN", "program": "our DFT code", "energy_above_hull_meV_per_atom": 61, "magnetic_order": "none"}, "run_times": {"this_property": ["Our DFT code, r²SCAN single point with Bader charges (10 atoms, 384 k-points): 36 s on 4 vCPUs (AMD EPYC)."]}}